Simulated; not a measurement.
{"property": "formation energy and charge levels of a defect in a 2D semiconductor or insulator", "host": "monolayer MoTe₂ (2H)", "formula": "MoTe2", "defect": "Na on a site of Te", "symbol": "Na_Te", "series": ["Atoms on a site of Te, in monolayer MoTe₂, with what is put in changing", "Monolayers with Na on the site of an anion, with the host changing"], "method": "Plane-wave PAW DFT in our DFT code, on a free-standing monolayer that repeats only in its plane, with no symmetry and no vibrations. r²SCAN+rVV10 made 91 rough relaxations in a cell of 36 sites at one k-point, from different sites, remade bonds, random moves and net spins, and from the lowest neutral shapes among 120 relaxations in a learned potential. The search had no starts from the learned potential PET-MAD. In 3,051 other cases its starts gave a neutral form over 0.1 eV (4% of a typical gap) below the other first starts' in 1.0%, and such a form of another defect in 2.4%. That test covered only neutral states. r²SCAN+rVV10 relaxed the lowest few at each charge in the main cell of 108 sites at Γ, and HSE06, which has no dispersion here, relaxed the lowest few of those, and each charge's shape at the next. r²SCAN+rVV10 also tried HSE06's lowest. rev-vdW-DF2 relaxed only r²SCAN+rVV10's lowest, or failing that HSE06's. Each of these three functionals has its own lattice, which is held. Forces were brought under 0.025 eV/Å. The charges from −2 to +2 were tried. The screened hybrid is a single point on HSE06's structure. It is r²SCAN with a share of exact exchange that follows the sheet's calculated screening, from 5% at short range to 100% at long range. Spin–orbit coupling is only in the values that name it, which are single points with any moment along the normal. Each listed charge's lowest state in the main cell was tested by our DFT code's search for lower electronic states. A charged cell is corrected to a lone defect by our own form of the dielectric-slab correction (after Komsa and others, Phys. Rev. X 4, 031044), with r²SCAN+rVV10's static polarisabilities and the far atoms' potentials.", "lab_check_and_known_error": "This kind missed its lab check for levels, sites and ionisation energies, and passed it for the type of doping. The levels were measured by tunnelling in Mo and W dichalcogenides on substrates, while these sheets are free, and are themselves uncertain by 0.1 to 0.35 eV. With spin–orbit shifts added, HSE06's one-electron levels missed 21 measured depths by 0.30 eV on average (14% of the gap, against a mark of 10%), mostly by being shallower, and ordered 87% of clearly different pairs rightly. Its charge transition levels missed 12 by 0.29 eV (15%), the screened hybrid's by 0.27 (14%), and both ordered only 55% rightly. HSE06 had the measured type of doping in 24 of 26 cases, and the site, shape or spin in 10 of 14, some of them measured on thicker crystals, and two hosts' ionisation energies missed by 3% on average. Before doubtful measurements were set aside those were 25 of 29, 10 of 15 and, for three hosts, 6%. No formation energy was checked against a measurement. In r²SCAN+rVV10, and mostly in Mo and W dichalcogenides, a cell about twice as large moved formation energies and levels by 0.02 eV on average (under 1% of the mean energy or gap), though a shallow carrier's can move by 0.2. In that functional VASP repeated 49 formation energies to 0.02 eV on average (0.7% of their mean size), and 99 levels to under 0.01 eV (0.3% of the gap). In 59 cases from across this kind, a search with three times the starts found an HSE06 state that was over 0.1 eV lower (4% of a typical gap) at 10 of 195 charges, by up to 0.85 eV, though at none in a Mo or W dichalcogenide.", "definitions": "A defect counts as named while its guests stay near their sites and no other atom leaves its own by most of a bond. Other defects of the same atoms, such as swaps, weren't searched in full. Charge transition levels are thermodynamic, between the lowest shapes and spins found at each charge, and include the weakly screened energy of charging a sheet in vacuum. Of the band gaps, only the screened hybrid's and G₀W₀'s have that energy too, so a level just beyond another method's edge (a negative depth) can be inside a free sheet's gap. The screened hybrid's depths can be a few tenths of an eV too large, as its gap is mostly wider than G₀W₀'s and lacks spin–orbit coupling. A substrate or a dielectric would narrow the gap, and make donors and acceptors shallower. A carrier spreads over the cell if its mean weight on the outer half of the atoms is over 60% of that on all. A charge that is only such a carrier isn't counted, and a method that doesn't hold a charge has no value for its levels. A defect that is positive at mid-gap acts as a donor, and one that is negative as an acceptor, while a neutral one may still be a deep trap. There two charges are given where a level lies within 0.1 eV, and a neutral defect's spread carrier counts as given up. The screening length is 2π times the in-plane polarisability. One-electron levels are Kohn–Sham eigenvalues above that method's valence band, aligned by the far atoms with no charge correction. They're among the ten bands on either side of the last filled one, less those that spread over the cell. Without spin or spin–orbit coupling each holds two electrons. HSE06's solid reservoirs have r²SCAN+rVV10's cells, which are scaled to its own minimum unless they hold layers, chains or molecules. In a limit that is rich in one of the host's elements, the monolayer sets the other's, and no further compound is considered. A method in which the monolayer is unstable against its elements has no such limits. Heights count from the bent sheet, and nearest atoms are in Å from the defect's middle, with z along the normal. Moments are Hirshfeld's. A small v is a vacancy.", "notes": ["Na_Te(0) has opposed moments in HSE06, which favours them, so it may be a broken-symmetry stand-in for the true spin state. Its largest moment is 0.8 μB there, and 0.7 in r²SCAN+rVV10.", "At the charge +2 a relaxation of the main cell gave no result in r²SCAN+rVV10, so a state or a level may be missing.", "In HSE06 the level to the charge -2 lies well inside the conduction band, and isn't listed."], "host_values": {"lattice_constants_Å": {"HSE06": [3.512], "r²SCAN+rVV10": [3.54], "rev-vdW-DF2": [3.538]}, "bonds_in_HSE06_Å": {"Mo–Te": [2.7]}, "band_gap_eV": {"HSE06": 1.57, "screened hybrid": 1.9, "r²SCAN+rVV10": 1.17, "rev-vdW-DF2": 1.11, "r²SCAN+rVV10 with spin–orbit coupling": 1.04, "G₀W₀ from r²SCAN, on HSE06's structure": 1.67}, "valence_band_from_the_vacuum_eV": {"HSE06": -5.22, "screened hybrid": -5.4, "r²SCAN+rVV10": -5.08, "rev-vdW-DF2": -5.08, "r²SCAN+rVV10 with spin–orbit coupling": -4.95}, "static_screening_length_in_r²SCAN+rVV10_Å": 67.6, "carriers_trapped_by_the_perfect_sheet": {"about": "In the same cells and methods, the sheet with no defect was searched for a pair of holes or of electrons that traps itself, from joined atoms and broken bonds, and in HSE06 for a single carrier, from a few distortions. A positive depth means that they are lower trapped than in the band, and a negative one that the state is metastable. No barrier to trapping was calculated, and none of this was checked against a measurement.", "states": [{"carriers": "an electron", "structure_in_HSE06": "No bond is made or broken. The largest moment is 0.78 μB, on Mo.", "transition": "(0/-1)", "below_the_conduction_band_eV": {"HSE06": -0.06, "screened hybrid": 0.02}}, {"carriers": "two electrons", "structure_in_HSE06": "No bond is made or broken. The largest moment is 0.80 μB, on Mo.", "transition": "(0/-2)", "below_the_conduction_band_eV": {"HSE06": -0.33, "screened hybrid": -0.24}}]}, "formation_energy_eV_per_formula_unit": {"HSE06": -1.0, "r²SCAN+rVV10": -0.66, "rev-vdW-DF2": -0.53}}, "formation_energy_when_neutral_eV": {"from bcc Na and solid Te (P3_121)": {"HSE06": 1.49, "r²SCAN+rVV10": 1.41, "rev-vdW-DF2": 1.47}, "on the two limits": "They are lower bounds, since a guest's own compounds with the host's elements may form first, which can raise them by several eV.", "Mo-rich, with Na from bcc Na": {"HSE06": 0.99, "r²SCAN+rVV10": 1.07, "rev-vdW-DF2": 1.21}, "Te-rich, with Na from bcc Na": {"HSE06": 1.49, "r²SCAN+rVV10": 1.41, "rev-vdW-DF2": 1.47}}, "charge_with_the_Fermi_level_at_mid_gap": {"HSE06": "0", "screened hybrid": "0", "r²SCAN+rVV10": "0", "rev-vdW-DF2": "0"}, "charges_stable_within_the_gap": {"HSE06": [1, 0, -1], "screened hybrid": [1, 0, -1]}, "charge_transition_levels": [{"transition": "(+1/0)", "from_the_vacuum_eV": {"HSE06": -4.84, "screened hybrid": -4.78, "r²SCAN+rVV10": -4.81, "rev-vdW-DF2": -4.73, "r²SCAN+rVV10 with spin–orbit coupling": -4.79}, "above_the_valence_band_eV": {"HSE06": 0.38, "screened hybrid": 0.62, "r²SCAN+rVV10": 0.27, "rev-vdW-DF2": 0.35, "r²SCAN+rVV10 with spin–orbit coupling": 0.16}, "below_the_conduction_band_eV": {"HSE06": 1.19, "screened hybrid": 1.28, "r²SCAN+rVV10": 0.91, "rev-vdW-DF2": 0.76, "r²SCAN+rVV10 with spin–orbit coupling": 0.88}}, {"transition": "(0/-1)", "from_the_vacuum_eV": {"HSE06": -4.13, "screened hybrid": -4.06, "r²SCAN+rVV10": -4.1, "rev-vdW-DF2": -4.03, "r²SCAN+rVV10 with spin–orbit coupling": -4.09}, "above_the_valence_band_eV": {"HSE06": 1.09, "screened hybrid": 1.34, "r²SCAN+rVV10": 0.97, "rev-vdW-DF2": 1.05, "r²SCAN+rVV10 with spin–orbit coupling": 0.86}, "below_the_conduction_band_eV": {"HSE06": 0.48, "screened hybrid": 0.57, "r²SCAN+rVV10": 0.2, "rev-vdW-DF2": 0.06, "r²SCAN+rVV10 with spin–orbit coupling": 0.18}}], "agreement_of_the_methods": "HSE06, r²SCAN+rVV10 and rev-vdW-DF2 agree on the sign of the formation energy from the elements, and span 0.08 eV, or 5% of the largest. HSE06, screened hybrid, r²SCAN+rVV10 and rev-vdW-DF2 agree on its charge at mid-gap. From the vacuum, the 4 functionals' (+1/0) levels span 0.11 eV, or 7% of HSE06's gap. From the vacuum, the 4 functionals' (0/-1) levels span 0.10 eV, or 6% of HSE06's gap.", "states": [{"charge": 1, "method": "HSE06", "net_spin_μB": 0, "structure": "One Na lies 0.98 Å outwards from a site of Te, with 3 Mo at 3.39 Å and 6 Te at 3.53 Å.", "Bader_charges_e": ["Na +0.85"], "one_electron_levels_in_the_gap_eV": {"HSE06": ["1.15 (×2): empty, 70% on Mo, 27% on Te"], "r²SCAN+rVV10 with spin–orbit coupling": ["0.64 (×4): empty"]}, "charge_correction_eV": 0.72, "nearest_atoms": ["Na 0.00 0.00 2.69", "Mo 0.00 -1.89 -0.12", "Mo -1.64 0.94 -0.12", "Mo 1.63 0.95 -0.12", "Te -1.70 2.94 1.72", "Te 3.39 0.00 1.72", "Te 1.69 2.94 1.72", "Te 1.69 -2.94 1.72", "Te -1.70 -2.94 1.72", "Te -3.40 0.00 1.72", "Te 0.00 0.00 -2.01"]}, {"charge": 0, "method": "HSE06", "net_spin_μB": 1, "structure": "One Na lies 0.81 Å outwards and 0.06 Å sideways from a site of Te, with 3 Mo at 3.29 and 3.31 (×2) Å and 6 Te at 3.45 (×2), 3.52 (×2) and 3.54 (×2) Å.", "largest_moments_μB": ["Mo 0.84", "Mo 0.84", "Mo -0.52", "Mo -0.24", "Mo -0.06", "Mo -0.06"], "Bader_charges_e": ["Na +0.84"], "one_electron_levels_in_the_gap_eV": {"HSE06": ["0.19: up, filled, 66% on Mo, 33% on Te", "1.37: up, empty, 72% on Mo, 25% on Te", "1.33: down, empty, 72% on Mo, 25% on Te", "1.56: down, empty, 70% on Mo, 29% on Te"], "r²SCAN+rVV10 with spin–orbit coupling": ["0.23: filled", "0.84: empty", "0.87: empty", "1.03: empty"]}, "nearest_atoms": ["Na 0.00 0.00 2.52", "Mo 0.00 -1.96 -0.12", "Mo -1.74 0.87 -0.15", "Mo 1.74 0.87 -0.15", "Te 1.71 -3.00 1.72", "Te -1.71 -3.00 1.72", "Te -1.72 2.88 1.70", "Te 1.72 2.88 1.70", "Te 3.43 -0.08 1.73", "Te -3.43 -0.08 1.73", "Te 0.00 -0.04 -1.97"]}, {"charge": -1, "method": "HSE06", "net_spin_μB": 2, "structure": "One Na lies 0.67 Å outwards from a site of Te, with 3 Mo at 3.23 Å and 6 Te at 3.48 (×3) and 3.49 (×3) Å.", "largest_moments_μB": ["Mo 0.86", "Mo 0.86", "Mo 0.86", "Mo -0.24", "Mo -0.24", "Mo -0.24"], "Bader_charges_e": ["Na +0.82"], "one_electron_levels_in_the_gap_eV": {"HSE06": ["0.34 (×2): up, filled, 68% on Mo, 30% on Te"], "r²SCAN+rVV10 with spin–orbit coupling": ["0.37: filled", "0.41: filled"]}, "charge_correction_eV": 0.59, "nearest_atoms": ["Na 0.00 0.00 2.38", "Mo -1.73 1.01 -0.16", "Mo 1.72 1.01 -0.16", "Mo -0.01 -1.98 -0.16", "Te -1.71 2.98 1.71", "Te 1.70 2.98 1.71", "Te -3.42 0.01 1.71", "Te 3.41 0.01 1.71", "Te -1.72 -2.95 1.71", "Te 1.71 -2.95 1.71", "Te -0.01 0.01 -1.95"], "next_states_found": [{"higher_by_eV": {"HSE06": 0.18}, "net_spin_μB": 0, "structure": "One Na lies 0.67 Å outwards from a site of Te, with 3 Mo at 3.22 and 3.24 (×2) Å and 6 Te at 3.46 (×4) and 3.54 (×2) Å. Its moments are opposed (a broken-symmetry state), so this isn't a true gap between multiplets."}, {"higher_by_eV": {"HSE06": 0.39}, "net_spin_μB": 0, "structure": "One Na lies 0.71 Å outwards and 0.11 Å sideways from a site of Te, with 3 Mo at 3.21 (×2) and 3.24 Å and 6 Te at 3.41 (×3), 3.42 and 3.60 (×2) Å. Of the host's atoms, these have drawn together: Mo–Mo from 3.51 to 3.02 Å."}]}], "lowest_neutral_shapes_of_the_search": [{"method": "r²SCAN+rVV10, roughly, in the small cell", "above_the_lowest_eV": 0.0, "net_spin_μB": 1, "structure": "One Na lies 0.83 Å outwards from a site of Te, with 3 Mo at 3.28 and 3.33 (×2) Å and 6 Te at 3.51 (×2), 3.54 (×2), 3.56 and 3.59 Å."}, {"method": "r²SCAN+rVV10, roughly, in the small cell", "above_the_lowest_eV": 0.43, "net_spin_μB": 3, "structure": "One Na lies 0.34 Å outwards from a site of Te, with 3 Mo at 3.26 and 3.28 (×2) Å and 7 Te at 3.44, 3.50 (×2), 3.54 (×3) and 3.55 Å."}, {"method": "r²SCAN+rVV10, roughly, in the small cell", "above_the_lowest_eV": 1.3, "net_spin_μB": 1, "structure": "One Te lies 0.54 Å along the normal and 1.28 Å sideways from a site of Mo, with 3 Mo at 2.61 (×2) and 2.89 Å and 1 Na at 3.13 Å. From it, that site's other neighbours are 4 Te at 3.41 (×2) and 3.84 (×2) Å. One Mo lies in the sheet's middle plane, in a hollow, with 2 Mo at 2.68 Å and 7 Te at 2.72 (×2), 2.74 (×2), 2.86 and 2.90 (×2) Å. One Na lies 0.78 Å outwards and 0.39 Å sideways from a site of Te, with 5 Te at 3.13, 3.36 (×2) and 3.46 (×2) Å and 2 Mo at 3.43 Å. A site of Te is empty, and around it Mo–Mo is 2.78 Å, against 3.54 Å in the perfect sheet. Of the host's atoms, these have drawn together: Mo–Mo from 3.54 to 2.78 Å and Mo–Mo from 3.54 to 3.12 Å (×2)."}], "run_times": ["r²SCAN+rVV10 single point in our DFT code (36 atoms): 14 s on 4 vCPUs (AMD EPYC).", "r²SCAN+rVV10 rough relaxations of the search, up to eight in turn, in our DFT code, 24 runs (36 atoms): 22 to 5,804 s each on 4 vCPUs (AMD EPYC 9755).", "relaxations with a learned potential, and not DFT (36 atoms): 6 s on one shared H100.", "r²SCAN+rVV10 single point in our DFT code, 6 runs (108 atoms): 43 to 252 s each on 16 vCPUs (AMD EPYC, AMD EPYC 9755, Intel Xeon 6975P-C).", "r²SCAN+rVV10 relaxation in our DFT code, 11 runs (108 atoms): 185 to 2,687 s each on 16 vCPUs (AMD EPYC 9755, Intel Xeon 6975P-C).", "HSE06 single point in our DFT code (108 atoms): 14 s on one H100.", "HSE06 relaxation in our DFT code, 10 runs (108 atoms): 13 to 59 s each on one H100.", "HSE06 search for a lower electronic state in our DFT code, 4 runs (108 atoms): 51 to 89 s each on one H100.", "r²SCAN+rVV10 search for a lower electronic state in our DFT code, 5 runs (108 atoms): 587 to 1,958 s each on 16 vCPUs (AMD EPYC 9755, Intel Xeon 6975P-C).", "screened hybrid single point in our DFT code (108 atoms): 31 s on one H200.", "screened hybrid single point with a search for a lower electronic state in our DFT code, 4 runs (108 atoms): 54 to 226 s each on one H100.", "rev-vdW-DF2 single point in our DFT code (108 atoms): 26 s on 16 vCPUs (AMD EPYC).", "rev-vdW-DF2 relaxation with a search for a lower electronic state in our DFT code, 4 runs (108 atoms): 93 to 616 s each on 16 vCPUs (AMD EPYC 9755, Intel Xeon 6975P-C).", "r²SCAN+rVV10 spin–orbit single point in our DFT code (108 atoms): 15 s on one H200.", "r²SCAN+rVV10 spin–orbit single point with a search for a lower electronic state in our DFT code, 4 runs (108 atoms): 24 to 82 s each on one H100."]}